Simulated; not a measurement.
{"formula": "BaSrSeS", "space_group": "R3m", "property": "spin–orbit splittings at the band edges", "method": {"name": "r²SCAN with spin–orbit coupling", "program": "dft", "known_error": "In our tests on 11 semiconductors with no atom heavier than tellurium, r²SCAN's split-off energies were typically 5% under the measured ones (in Carrier and Wei, arXiv:cond-mat/0403409), while its gaps are usually too narrow, and its spin splittings have had only one test against measurement (Sakano et al., arXiv:1205.3005)."}, "notes": ["The bands, and so the gap, were made self-consistent with spin–orbit coupling, with no atom moved.", "Coordinates of k are in the reciprocal axes of the conventional cell.", "The remaining notes are on the crystal's structure and ground state.", "The gap in r²SCAN+rVV10 is typically 20 to 30% too narrow, by our tests."], "values": {"r²SCAN_gap_without_the_coupling_eV": 2.5, "r²SCAN_gap_with_the_coupling_eV": 2.4, "valence_top_at": "Γ", "conduction_bottom_at": "zone-boundary point k = (0, 0.5, 1)", "valence_split_off_energy_eV": 0.29, "valence_spin_splitting_meV": 0, "valence_spin_splitting_coefficient_α_eV_Å": "under 0.05", "conduction_spin_splitting_meV": 0, "conduction_spin_splitting_coefficient_α_eV_Å": "under 0.05"}, "structure": {"cell": {"a": 4.46, "c": 21.925}, "sites": [["Ba", "3a", 0, 0, 0], ["Sr", "3a", 0, 0, 0.4946], ["Se", "3a", 0, 0, 0.2424], ["S", "3a", 0, 0, 0.7516]], "relaxed_in": "r²SCAN+rVV10", "starting_structure": "a calculated one from the Alexandria database"}, "ground_state": {"method": "r²SCAN+rVV10", "program": "dft", "energy_above_hull_meV_per_atom": 29, "magnetic_order": "none"}, "notes_on_the_results": {"notes": ["Without the coupling, the valence edge at Γ has three levels within 40 meV. With it, the second pair of levels there lies 36 meV lower than the first, and the third 312 meV lower. That fits one threefold level which the crystal field has split, with a split-off energy of 292 meV, though the levels' orbitals weren't examined.", "Without the coupling, the conduction edge isn't a threefold level that lies clear of the other bands, so it gets no split-off energy.", "Spins at the valence edge: the band's two branches lie within 1 meV of each other. Near Γ they have no splitting that is linear in k, or one with a coefficient under 0.05 eV Å.", "Spins at the conduction edge: the band's two branches lie within 1 meV of each other. Near the zone-boundary point k = (0, 0.5, 1) they have no splitting that is linear in k, or one with a coefficient under 0.05 eV Å. The fit gives about 0.007, which is too small to be resolved here."]}, "run_times": {"this_property": ["r²SCAN single point, 2 runs (4 atoms): 6 s (108 k-points) and 9 s (338 k-points) on 4 vCPUs (AMD EPYC).", "r²SCAN single point with band energies, 2 runs (4 atoms, 108 k-points): 6 s (bands at 8 k-points) and 9 s (bands at 69 k-points) on 4 vCPUs (AMD EPYC).", "r²SCAN+SOC single point with band energies (4 atoms, 108 k-points, with a search for the band edges over many further k-points): 14 s on 16 vCPUs (AMD EPYC).", "Together these used 5.7 vCPU-minutes."]}}